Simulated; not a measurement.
{"formula": "ScAl3N4", "space_group": "Cm", "property": "point defect", "of": {"defect": "Mg on Al's site", "site": ["Al", "2a", 0.2402, 0, 0.8994]}, "method": {"name": "HSE06 supercell at one k-point, with the atoms held where r²SCAN left them after a search in PBEsol, and corrected for its size", "program": "VASP 6.6.1, with our DFT code for the band gap and the permittivities, and pydefect 0.10.1 for the correction", "known_error": "Only two deep acceptors' levels were checked, which were 0.06 and 0.13 eV deeper than measured."}, "notes": ["Only the nearest neighbours are listed, so longer bonds may be left out.", "The remaining notes are on the crystal's structure and ground state.", "The gap in r²SCAN is typically 20 to 30% too narrow, by our tests."], "caution": "Some of these results are doubtful; see the notes after them.", "structure": {"cell": {"a": 11.564, "b": 3.205, "c": 5.596, "beta": 118.94}, "sites": [["Sc", "2a", 0, 0, 0], ["Al", "2a", 0.2402, 0, 0.8994], ["Al", "2a", 0.4946, 0, 0.4882], ["Al", "2a", 0.7479, 0, 0.4151], ["N", "2a", 0.052, 0, 0.6956], ["N", "2a", 0.3007, 0, 0.2941], ["N", "2a", 0.5628, 0, 0.2479], ["N", "2a", 0.7946, 0, 0.7943]], "relaxed_in": "r²SCAN", "starting_structure": "an ordered model of a disordered alloy, made by putting other elements into a structure from the Materials Project or the Crystallography Open Database and relaxing it with the learned potential PET-OMat"}, "values": {"host_band_gap_eV": 5.03, "stable_charges": [0, -1], "transition_levels": [{"charges": "0/-1", "above_valence_band_eV": 0.85, "below_conduction_band_eV": 4.18}]}, "ground_state": {"method": "r²SCAN", "program": "our DFT code", "energy_above_hull_meV_per_atom": 157, "magnetic_order": "none"}, "notes_on_the_results": {"notes": ["Charges from +1 to −1 were calculated, in a supercell of 72 atoms whose images lie 9.6 Å apart. There, at one mean-value k-point, away from Γ, VASP relaxed eleven defect structures with PBEsol, and then, with r²SCAN, the best at each charge that the defect held. A relaxation stops, often at its first step in the second functional, once it is predicted to gain under 4 meV more in the first or 8 meV in the second, and that gain is counted. One that runs out of steps may have up to 50 meV left. The size correction (after Kumagai and Oba) uses a static permittivity of 9.0 to 10.9 by axis. Of three sites it is on the one that is lowest at a charge of −1, by 0.04 and 0.17 eV in PBEsol. Its other charges were started only there, and on another site its levels may differ.", "VASP then ran HSE06 on three of the defect's structures and on the perfect cell, with the atoms held. Those are the states that were stable in r²SCAN or might become so, and the hybrid hasn't tested any other charge. The valence-band top is the perfect cell's highest level, moved by r²SCAN's step from its k-point to the true top, and the gap of 5.0 eV is HSE06's by our DFT code.", "As the Fermi level rises through the gap, the defect's charge goes from 0 to −1. (0/−1) lies 0.85 eV above the valence-band top and 4.18 eV below the conduction-band bottom. No positive state was found to be stable in the gap.", "Counting from the valence-band top, the study from r²SCAN's energies, in the same gap, has (0/−1) at 1.10 eV.", "At a charge of −1, it has 4 N at 2.06 to 2.12 Å, where Al had 4 N at 1.91 to 1.97 Å. At a charge of 0, with one unpaired electron and 59% of the atoms' spin on one N, it has 4 N at 2.04 to 2.16 Å, where Al had 4 N at 1.91 to 1.97 Å.", "HSE06 often makes so wide a gap too narrow, by a few tenths of an eV or, in the widest, by over 2 eV, so levels may lie further from one edge or both than is given, and one just inside the true gap may be missed."]}, "run_times": {"this_property": ["Our DFT code, r²SCAN single point (8 atoms, 96 k-points): 5 s on 4 vCPUs (AMD EPYC).", "Our DFT code, HSE06 single point with band energies (8 atoms, 72 k-points, bands at 6 k-points): 33 s on 16 vCPUs (AMD EPYC).", "Our DFT code, r²SCAN single point with band energies (8 atoms, 225 k-points, bands at 4 k-points): 9 s on 4 vCPUs (AMD EPYC).", "Our DFT code, r²SCAN DFPT Γ-point phonons, permittivity and Born charges with their ground state (8 atoms, 96 k-points, further k-points of its own for the field's response): 12 s on 16 vCPUs (AMD EPYC).", "pydefect, finite-size charge corrections, 17 runs: 2 to 4 s each on 4 vCPUs, summing to 39 s.", "Its runs, timed or not, include those on the perfect crystal, and the semilocal search for the defect's structures."]}}